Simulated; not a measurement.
{"material": "amorphous SiO₂/largely crystalline HfO₂ with an oxide layer of 75% Sr and 25% Sc", "family": "dipole layers between amorphous silica and largely crystalline hafnia", "design": {"dopant": "Sc", "codopant": "Sr", "share": 75}, "added_cations_1e14_per_cm2": {"Sc": 1.81, "Sr": 5.44}, "method": "Learned potentials made this structure. NEP89 quenched the two films, and PET-MAD relaxed them, and then, with every mass set to 25 u, melted the middle of the stack at 5000 K, held it at 3200 K for 4.5 ps, cooled it to 1400 K in 9 ps and then to 100 K, and relaxed it. r²SCAN at 500 eV (PAW, Γ point, dipole correction) then relaxed it for up to 12 steps, towards 0.12 eV/Å. Atoms tagged 0 stayed where the potentials put them, and those tagged 2 moved as one body. The undoped stacks' and crystalline oxides' values were calculated beforehand in the DFT code, with the same PAW files. A threshold shift is the vacuum step of a blank, which is the same stack with a layer of HfO₂, less this stack's.", "check_against_measurements": "This method missed its check: for six elements, differences between mean shifts were 0.32 V off, where 0.25 was allowed and predicting no change gives 0.44. That supports a large change's direction, and not its size. The other quantities are unchecked. Measured with Sc alone, in other stacks: −0.05 V for a whole film of its oxide, with fixed charge taken out (Adachi et al., ECS Transactions 11(4), 157, 2007). Measured with Sr alone, in other stacks: the most negative of five caps of unknown dose (Kirsch et al., Applied Physics Letters, 2008), whose shifts were 0.25 to 0.6 V in size (Sivasubramani et al., VLSI Symposium 2007).", "limits": "There is no silicon channel, gate metal or fixed charge, and the layer was put at the interface by hand. The potentials have no explicit long-range electrostatics. PET-MAD's energies favour large dipoles more than r²SCAN's do, so it probably exaggerates differences between layers. The slab's free faces can set its gap. The melt's height is fixed by an assumed volume for each oxide, which the added thickness mostly repeats.", "note": "This is one small glass. Its step scatters from glass to glass by 0.6 to 1.2 V, depending on the layer, so only the mean of many is a prediction. A state's shares are as the DFT code divides it among the atoms, and another division would give other shares.", "zero_of_the_shifts": "The blank only adds HfO₂ to HfO₂, which should shift nothing, yet its vacuum step lies 0.26 ± 0.05 V from that of the stack with no layer, for an unknown cause. So the zero of these shifts is unsure by about that much, and those from the blank were mostly more negative than the measured ones.", "threshold_shift_of_all_cells_V": {"mean": -0.955, "standard_error": 0.077, "cells": 127, "mean_from_the_stack_with_no_layer": -0.691}, "r2SCAN": {"vacuum_step_hafnia_less_silica_eV": -0.958, "slab_gap_eV": 3.736, "highest_filled_state_shares": {"Si": 0.05, "O": 0.94, "Hf": 0.0, "Sr": 0.01, "Sc": 0.0}, "lowest_empty_state_shares": {"Si": 0.0, "O": 0.4, "Hf": 0.6, "Sr": 0.0, "Sc": 0.0}, "threshold_shift_V": -0.959, "largest_force_left_eV_per_angstrom": 0.108, "dopants": {"Sc": {"effective_coordination_number": 5.4, "oxygen_bond_angstrom": 2.097, "share_of_its_oxygens_on_Si": 0.08, "share_of_its_oxygens_on_Hf": 0.92}, "Sr": {"effective_coordination_number": 4.94, "oxygen_bond_angstrom": 2.504, "share_of_its_oxygens_on_Si": 0.5, "share_of_its_oxygens_on_Hf": 0.5}}, "Si_O_Si_bridges": 44, "oxygens_on_one_Si": 8, "O_O_bonds": 0}, "structure_from_the_learned_potentials": {"cell_angstrom": [10.5, 10.5, 29.0], "elements": "Si Si O O Si O Si O O O O O Si O O O Si O O O O Si O O Si O O O O O Si O O O O O O Si O O Si O O O Si O O O O O O Si O Si O O O Si O Si Si O Si Si Si Si Si O Si O Si O O O O Hf O Hf O O Hf O O Hf Hf Hf O Hf Hf O Hf O O O O O O O O Hf Hf O O O Hf Hf O Hf O O O O O Hf O O Hf Hf O O O Hf O O O O O Hf O O O Hf Hf O O O O Hf Hf Hf O O O O O Sr Sc Sc Sr O O O O O O Sr O Sr O Sr Sr", "tags": "11101100101010010100111100111001100011101110011100100000011110100000011022212222111112112111122221212221221222112112221111211121112221221121212111111111111111111", "positions_angstrom": [[0.155, 8.27, 11.282], [9.551, 3.616, 11.81], [9.787, 7.88, 9.97], [8.092, 8.083, 7.826], [0.088, 2.517, 9.152], [9.614, 8.296, 12.567], [3.524, 4.917, 7.851], [3.116, 3.634, 6.907], [5.108, 1.663, 9.274], [4.098, 6.416, 5.36], [3.242, 0.53, 10.572], [0.769, 2.7, 5.93], [2.545, 10.246, 11.744], [2.774, 8.664, 6.329], [2.64, 6.227, 7.492], [7.614, 1.656, 9.791], [5.498, 5.743, 5.992], [10.442, 3.579, 10.407], [1.29, 6.825, 5.404], [4.812, 10.078, 5.923], [5.454, 9.488, 10.084], [4.18, 4.751, 11.045], [1.3, 7.184, 11.667], [0.264, 1.564, 14.158], [6.309, 0.128, 6.118], [5.06, 5.32, 7.498], [7.23, 8.898, 13.569], [3.334, 8.844, 12.143], [3.598, 4.739, 9.498], [6.863, 2.955, 7.561], [2.055, 2.389, 6.886], [3.795, 3.386, 11.852], [0.333, 3.579, 15.801], [10.346, 6.828, 7.745], [1.585, 2.335, 8.445], [8.13, 5.674, 8.839], [2.763, 0.852, 12.956], [0.786, 3.071, 14.269], [2.433, 3.227, 14.066], [6.619, 6.899, 5.936], [8.726, 0.999, 10.75], [10.072, 1.086, 9.789], [7.364, 7.264, 11.502], [3.594, 10.123, 8.359], [2.75, 7.057, 6.098], [8.362, 4.744, 11.836], [5.793, 5.149, 10.963], [4.921, 2.094, 13.871], [6.418, 1.572, 5.358], [9.166, 7.465, 5.504], [8.277, 10.013, 11.269], [3.431, 10.082, 6.752], [10.021, 4.987, 5.993], [7.791, 7.989, 6.218], [2.642, 0.963, 6.388], [6.151, 4.342, 5.384], [6.517, 0.387, 7.703], [2.722, 7.31, 12.457], [0.998, 9.717, 11.486], [4.5, 0.149, 9.599], [3.523, 2.361, 13.153], [9.66, 3.036, 7.914], [7.012, 5.658, 12.036], [9.029, 7.041, 8.665], [10.364, 6.546, 6.134], [6.956, 3.012, 5.928], [6.589, 1.735, 8.588], [8.534, 3.008, 5.531], [9.867, 3.431, 6.339], [8.924, 2.098, 11.941], [8.012, 8.661, 12.227], [7.341, 9.453, 5.665], [5.831, 7.325, 23.635], [8.224, 9.074, 21.628], [3.024, 0.324, 23.583], [6.242, 2.058, 15.489], [5.502, 2.074, 21.824], [9.64, 0.32, 22.114], [5.831, 0.325, 23.636], [2.974, 9.075, 21.626], [10.455, 7.144, 18.09], [6.6, 2.045, 17.729], [9.225, 2.056, 17.785], [2.862, 1.938, 19.499], [10.407, 3.822, 17.858], [6.975, 9.074, 23.213], [3.997, 5.775, 17.803], [7.888, 2.112, 19.45], [4.389, 7.324, 22.109], [9.369, 3.812, 19.824], [3.007, 9.036, 19.534], [10.482, 0.091, 16.366], [6.858, 7.336, 19.651], [5.502, 5.574, 21.823], [2.973, 2.075, 21.626], [0.582, 0.321, 23.639], [2.973, 5.577, 21.627], [4.082, 1.987, 18.022], [8.272, 3.825, 23.588], [7.899, 5.515, 19.501], [1.727, 5.571, 23.214], [5.831, 3.825, 23.637], [0.252, 9.073, 21.826], [4.168, 9.028, 17.948], [6.976, 5.573, 23.214], [1.727, 2.072, 23.214], [5.422, 3.837, 16.115], [6.976, 2.073, 23.214], [0.581, 3.822, 23.642], [3.022, 3.824, 23.582], [4.142, 7.292, 19.989], [1.694, 7.608, 19.06], [8.223, 2.075, 21.629], [5.508, 7.319, 17.967], [7.948, 3.138, 15.244], [3.023, 7.324, 23.585], [9.639, 7.322, 22.114], [4.39, 3.825, 22.11], [4.166, 0.302, 19.99], [1.746, 0.063, 19.203], [1.186, 5.269, 18.385], [2.865, 5.734, 19.406], [0.251, 5.572, 21.827], [6.748, 3.762, 19.742], [6.573, 5.529, 17.94], [9.384, 7.154, 19.942], [0.251, 2.072, 21.829], [5.41, 0.311, 18.086], [1.162, 2.411, 18.571], [10.312, 7.578, 16.183], [0.583, 7.322, 23.639], [1.728, 9.071, 23.213], [9.639, 3.822, 22.115], [6.857, 0.349, 19.67], [8.272, 7.324, 23.588], [8.272, 0.323, 23.586], [5.754, 7.334, 15.989], [7.961, 9.068, 19.546], [4.391, 0.326, 22.111], [0.019, 0.462, 18.284], [5.502, 9.075, 21.823], [9.369, 0.459, 19.992], [8.223, 5.576, 21.629], [3.728, 3.874, 19.848], [6.752, 9.106, 17.867], [8.135, 8.934, 15.929], [9.285, 1.685, 15.552], [5.333, 3.808, 18.102], [0.775, 9.158, 14.633], [9.528, 9.064, 18.264], [9.154, 5.512, 17.784], [0.044, 3.943, 13.072], [3.6, 6.06, 11.878], [5.236, 0.341, 16.108], [7.726, 0.608, 15.267], [6.045, 7.258, 9.337], [6.412, 5.668, 13.502], [7.579, 5.368, 15.642], [2.708, 7.358, 14.06], [5.021, 9.174, 14.41], [4.179, 5.507, 15.013]]}, "structure_after_r2SCAN": {"cell_angstrom": [10.5, 10.5, 29.0], "elements": "Si Si O O Si O Si O O O O O Si O O O Si O O O O Si O O Si O O O O O Si O O O O O O Si O O Si O O O Si O O O O O O Si O Si O O O Si O Si Si O Si Si Si Si Si O Si O Si O O O O Hf O Hf O O Hf O O Hf Hf Hf O Hf Hf O Hf O O O O O O O O Hf Hf O O O Hf Hf O Hf O O O O O Hf O O Hf Hf O O O Hf O O O O O Hf O O O Hf Hf O O O O Hf Hf Hf O O O O O Sr Sc Sc Sr O O O O O O Sr O Sr O Sr Sr", "tags": "11101100101010010100111100111001100011101110011100100000011110100000011022212222111112112111122221212221221222112112221111211121112221221121212111111111111111111", "positions_angstrom": [[0.106, 8.234, 11.224], [9.514, 3.56, 11.753], [9.735, 7.91, 9.918], [8.092, 8.083, 7.826], [0.084, 2.481, 9.133], [9.556, 8.215, 12.496], [3.524, 4.917, 7.851], [3.116, 3.634, 6.907], [5.106, 1.66, 9.269], [4.098, 6.416, 5.36], [3.228, 0.51, 10.545], [0.769, 2.7, 5.93], [2.47, 10.201, 11.662], [2.774, 8.664, 6.329], [2.64, 6.227, 7.492], [7.616, 1.661, 9.779], [5.498, 5.743, 5.992], [10.441, 3.528, 10.386], [1.29, 6.825, 5.404], [4.812, 10.078, 5.923], [5.458, 9.481, 10.069], [4.14, 4.699, 10.977], [1.238, 7.116, 11.528], [0.192, 1.461, 13.979], [6.309, 0.128, 6.118], [5.06, 5.32, 7.498], [7.114, 8.752, 13.403], [3.255, 8.781, 12.01], [3.527, 4.702, 9.459], [6.863, 2.955, 7.561], [2.055, 2.389, 6.886], [3.673, 3.359, 11.762], [0.177, 3.419, 15.667], [10.346, 6.828, 7.745], [1.585, 2.335, 8.445], [8.13, 5.674, 8.839], [2.628, 0.794, 12.873], [0.699, 2.958, 14.165], [2.354, 3.137, 13.986], [6.619, 6.899, 5.936], [8.719, 0.95, 10.707], [10.059, 1.04, 9.737], [7.35, 7.176, 11.352], [3.594, 10.123, 8.359], [2.75, 7.057, 6.098], [8.314, 4.666, 11.732], [5.747, 5.071, 10.811], [4.853, 1.964, 13.603], [6.418, 1.572, 5.358], [9.166, 7.465, 5.504], [8.259, 9.961, 11.198], [3.431, 10.082, 6.752], [10.021, 4.987, 5.993], [7.791, 7.989, 6.218], [2.642, 0.963, 6.388], [6.151, 4.342, 5.384], [6.517, 0.387, 7.703], [2.65, 7.251, 12.318], [0.931, 9.67, 11.41], [4.503, 0.145, 9.595], [3.413, 2.281, 13.022], [9.66, 3.036, 7.914], [6.965, 5.581, 11.88], [9.029, 7.041, 8.665], [10.364, 6.546, 6.134], [6.956, 3.012, 5.928], [6.589, 1.735, 8.588], [8.534, 3.008, 5.531], [9.867, 3.431, 6.339], [8.913, 2.037, 11.906], [7.958, 8.576, 12.1], [7.341, 9.453, 5.665], [5.433, 7.103, 23.349], [7.826, 8.852, 21.342], [2.626, 0.102, 23.297], [6.064, 1.891, 15.263], [5.104, 1.853, 21.538], [9.242, 0.099, 21.827], [5.433, 0.103, 23.35], [2.576, 8.853, 21.34], [10.136, 6.918, 17.86], [6.275, 1.844, 17.465], [8.889, 1.848, 17.506], [2.527, 1.721, 19.206], [10.061, 3.611, 17.648], [6.577, 8.852, 22.927], [3.643, 5.569, 17.492], [7.532, 1.901, 19.175], [3.991, 7.102, 21.823], [8.998, 3.592, 19.569], [2.68, 8.826, 19.245], [10.172, -0.11, 16.115], [6.511, 7.146, 19.373], [5.104, 5.352, 21.537], [2.575, 1.854, 21.34], [0.184, 0.099, 23.353], [2.575, 5.356, 21.34], [3.733, 1.776, 17.717], [7.874, 3.603, 23.301], [7.538, 5.31, 19.233], [1.329, 5.35, 22.928], [5.433, 3.604, 23.351], [-0.146, 8.851, 21.54], [3.826, 8.833, 17.638], [6.578, 5.352, 22.928], [1.329, 1.85, 22.927], [5.169, 3.654, 15.852], [6.578, 1.851, 22.928], [0.183, 3.6, 23.355], [2.624, 3.602, 23.296], [3.808, 7.081, 19.696], [1.396, 7.399, 18.733], [7.825, 1.853, 21.343], [5.179, 7.13, 17.701], [7.767, 2.999, 15.054], [2.625, 7.103, 23.299], [9.241, 7.1, 21.828], [3.992, 3.603, 21.823], [3.817, 0.088, 19.7], [1.432, -0.163, 18.851], [0.817, 5.049, 18.225], [2.542, 5.52, 19.115], [-0.147, 5.35, 21.541], [6.39, 3.548, 19.466], [6.214, 5.332, 17.694], [9.026, 6.946, 19.679], [-0.147, 1.851, 21.542], [5.07, 0.107, 17.789], [0.788, 2.189, 18.376], [10.095, 7.361, 15.961], [0.185, 7.1, 23.352], [1.33, 8.849, 22.926], [9.241, 3.6, 21.828], [6.49, 0.143, 19.391], [7.874, 7.103, 23.302], [7.874, 0.101, 23.3], [5.463, 7.124, 15.739], [7.616, 8.875, 19.263], [3.993, 0.104, 21.824], [-0.324, 0.268, 18.029], [5.104, 8.853, 21.537], [8.999, 0.235, 19.712], [7.825, 5.354, 21.342], [3.4, 3.656, 19.56], [6.429, 8.912, 17.575], [7.968, 8.802, 15.71], [9.091, 1.528, 15.257], [4.996, 3.597, 17.83], [0.705, 8.949, 14.569], [9.205, 8.848, 18.008], [8.813, 5.306, 17.533], [-0.009, 3.908, 13.012], [3.575, 6.028, 11.782], [4.97, 0.178, 15.813], [7.523, 0.452, 14.996], [6.023, 7.246, 9.26], [6.295, 5.591, 13.306], [7.307, 5.214, 15.442], [2.592, 7.285, 13.915], [4.882, 8.979, 14.177], [3.904, 5.334, 14.827]]}, "run_times": ["melt and quench of 2 cells with the learned potential PET-MAD, 64 runs (161 atoms): 1,983 to 5,101 s each on 4 vCPUs (AMD EPYC, Intel Xeon).", "r²SCAN relaxation, 127 runs (161 atoms): 94 to 748 s each on 16 vCPUs (AMD EPYC, Intel Xeon).", "HSE06 single point, 4 runs (161 atoms): 388 to 964 s each on 16 vCPUs (AMD EPYC, Intel Xeon)."]}